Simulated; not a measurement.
{"formula": "La2Rh", "space_group": "R-3m", "property": "magnetic moments under pressure", "method": {"name": "r²SCAN, from cells of slightly less and more volume with the shape and atoms relaxed, at 0 K", "program": "dft", "known_error": "In our tests of r²SCAN on three strongly magnetic metals, the net moment's fall with pressure was within 12% of the measured one in two of them, but three times too small in YFe₂, and in 29 crystals whose d ln m/d ln V was 1 or more, another meta-GGA found no magnetic order in half, and typically differed by a factor of two in the rest."}, "caution": "The crystal's structure or ground state is in some doubt; see the notes after the results.", "values": {"log_moment_slope_with_log_volume": -0.9, "hydrostatic_bulk_modulus_GPa": 20.0}, "structure": {"cell": {"a": 4.259, "c": 18.447}, "sites": [["La", "6c", 0, 0, 0.2525], ["Rh", "3a", 0, 0, 0]], "relaxed_in": "r²SCAN", "starting_structure": "a calculated one from the Alexandria database"}, "ground_state": {"method": "r²SCAN", "program": "dft", "energy_above_hull_meV_per_atom": 16, "magnetic_order": "ferromagnetic", "kind_of_order_is_decided_in_this_method": false}, "notes_on_the_results": {"notes": ["With 2% less and more volume (steps of 0.02 in ln V), and the shape and atoms relaxed, in the same magnetic order, the pressure changes by +0.41 and −0.39 GPa, which is a bulk modulus of 20.0 GPa. Each 1% of volume changes a by 0.00% and c by 1.00%.", "The integral of the spin density's size, which is 0.16 μB per atom, changes by +1.76% when squeezed and by −1.84% when stretched, so d ln m/d ln V is −0.90. The net moment changes by −0.001 and −0.007 μB per formula unit.", "The remaining notes are on the crystal's structure and ground state.", "The magnetic order is undecided, since the lowest states are too close to rank with confidence. DFT often gives a metal weak moments that the real one lacks, so this one's may not be real."]}, "run_times": {"this_property": ["r²SCAN relaxation in a fixed cell, 5 runs (3 atoms, 2,560 k-points, spin-polarised): from 18 s (1 step) to 71 s (3 steps) on 16 vCPUs (AMD EPYC), summing to 2.6 min."]}}